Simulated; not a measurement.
{"property": "XPS core-level shifts at a defect", "host": "wurtzite ZnO", "formula": "ZnO", "space_group": "P6_3mc", "defect": "Se on a site of O", "symbol": "Se_O(+2)", "charge": 2, "series": ["Core-level shifts of Se in wurtzite ZnO", "Core-level shifts of the host's atoms around a guest on a site of O in wurtzite ZnO"], "method": "Every value is calculated by DFT, and not measured, in the plane-wave PAW program VASP 6.6.1. The cell has 140 sites, on a lattice from r²SCAN in our DFT code, with one mean-value k-point, a cutoff of 410 eV, a finer grid for the density than usual and the PAW files O, Se_GW and Zn. The start is the lowest state of this charge in an earlier search of many sites, shapes and spins, in r²SCAN and HSE06. Its relaxation is in the meta-GGA r²SCAN, as a closed shell. That state's bonds, charges and core levels are used to choose at most three atoms, within 5.5 Å of the defect. On that structure, r²SCAN, the screened hybrid HSE06 and the GGA PBEsol give each one's binding energy as the difference of two total energies (ΔSCF), without and with a whole core hole. Its electron leaves the cell, the valence electrons relax, and the atoms and the other core electrons are held. The hole has no spin, and there is no spin–orbit coupling. Such an energy holds a constant of the PAW file, so only its shift is given, from a reference in the same supercell. Our own code aligns each cell with the perfect one by its far atoms' core levels, and takes out the potential of a charged defect's images, as Kumagai and Oba's point charges (Phys. Rev. B 89, 195205) in the crystal's calculated static permittivity. Bader charges are from critic2, with the smooth valence density summed in the whole density's basins, so they can differ from all-electron ones. The warm-ups start from neutral atoms' density, which in a charged cell draws a harmless warning from VASP's mixer (BRMIX).", "definitions": "A positive shift is to a higher binding energy. It's that between two peaks of one sample, with one Fermi level, in the limit of few defects. A defect that moves the Fermi level also moves all the peaks together, which isn't counted. A charged defect's own potential is counted, with no screening by free carriers or by a nearby defect of the other sign. The initial-state part is from the Kohn–Sham core level in the ground state, and the screening part is the rest, which is negative where the electrons screen the hole better than at the reference. The final state is the one that an SCF with a closed shell reached, and there are no satellites, widths or intensities. Few atoms lie beside a dilute defect, so a shift doesn't show that its peak could be seen. A small v is a vacancy.", "lab_check": "This method missed its lab check, whose mark was a mean miss of 25%. On 36 shifts of a host's atom with one or two known bonds changed, r²SCAN's mean miss was 0.63 eV, or 56% of the measured shifts' mean size (59% in HSE06 and 52% in PBEsol). Of the 34 that were measured at 0.3 eV or more, it gave 33 the right sign and 1 almost no shift, but it gave the smaller shift of Si–H in silicon the wrong sign. All are lines of O, C, Si, Ge or As, so no metal's line was checked, and none was measured at a lone defect in a bulk crystal. They are of the same bond at a surface, at an interface or in a film, where its strain, screening and charge differ. Our shift was too large in 13 of the 14 where our defect was charged (mostly O–H), and too small in 15 of the 22 where it was neutral. On 6 shifts between two forms of a guest, mostly in heavily doped or implanted samples, r²SCAN's mean miss was 2.55 eV (89%), with every sign right. Most of that miss is from two shifts in SiO₂ between forms of opposite charge, which it made about 2.5 times too large.", "known_error": "In our tests in r²SCAN, a cell about twice as large moved 35 shifts at 16 charged defects by a mean 0.02 eV (1.5% of their mean size) and at most 0.08, and 12 shifts at 6 neutral ones by a mean 0.04 eV (6%) and at most 0.15, at a deep defect in silicon. A cutoff of 600 eV with harder PAW files for the light elements moved 20 shifts by a mean 0.01 eV (0.7%). Like atoms' core levels in the perfect cells differ by up to 0.04 eV, and mostly by under 0.01, so a shift of under 0.1 eV means little. Searching 47 defects again, with three times the random moves, found a state that was over 0.1 eV lower at 5 of their 154 stable charges (3%), all in oxides.", "lines": [{"line": "Se 3d", "atom": "Se1", "which": "the defect's own Se", "neighbours_in_r²SCAN": "1 O at 1.94 Å and 4 Zn at 2.39 to 2.61 Å", "Bader_charge_in_r²SCAN_e": -0.12, "against": "the line of Se_O(0) in the same crystal", "note": "With the hole the lowest empty level lies only 0.05 eV in r²SCAN and 0.05 eV in PBEsol above the highest filled one, at this k-point, and the far atoms feel only part of the charge that they do of a hole in the perfect crystal (56% in r²SCAN and 54% in PBEsol). So some charge may have fallen towards that hole, or another final state may lie close by, and this shift is less sure.", "shift_eV": {"r²SCAN": 2.34, "HSE06": 2.75, "PBEsol": 2.14}, "agreement_between_methods": "The three methods agree on the sign. They span 0.61 eV, or 25% of their mean size.", "parts_in_r²SCAN_eV": {"initial_state": 2.57, "screening": -0.23}, "alignment_and_images_included_in_r²SCAN_eV": 0.68, "reference_sites_in_r²SCAN": [{"neighbours": "4 Zn at 2.33 to 2.34 Å", "Bader_charge_e": -0.85}]}, {"line": "O 1s", "atom": "O2", "which": "the O whose bonds the defect changes most, or one of several such, which is on or near a site of its own, 1.9 Å from the nearest part of the defect", "neighbours_in_r²SCAN": "1 Se at 1.94 Å and 3 Zn at 2.02 to 2.12 Å", "Bader_charge_in_r²SCAN_e": -1.08, "against": "the line of O in the perfect crystal", "note": "With the hole the lowest empty level lies only 0.11 eV in r²SCAN and 0.09 eV in PBEsol above the highest filled one, at this k-point. So some charge may have fallen towards that hole, or another final state may lie close by, and this shift is less sure.", "shift_eV": {"r²SCAN": 1.71, "HSE06": 2.03, "PBEsol": 1.54}, "agreement_between_methods": "The three methods agree on the sign. They span 0.49 eV, or 28% of their mean size.", "parts_in_r²SCAN_eV": {"initial_state": 2.37, "screening": -0.66}, "alignment_and_images_included_in_r²SCAN_eV": 0.75, "reference_sites_in_r²SCAN": [{"neighbours": "4 Zn at 1.97 to 1.98 Å", "Bader_charge_e": -1.27}]}, {"line": "Zn 2p", "atom": "Zn6", "which": "the Zn whose bonds the defect changes most, or one of several such, which is on or near a site of its own, 2.6 Å from the nearest part of the defect", "neighbours_in_r²SCAN": "4 O at 1.91 to 2.18 Å, 1 Se at 2.61 Å and 2 Zn at 2.72 Å", "Bader_charge_in_r²SCAN_e": 1.25, "against": "the line of Zn in the perfect crystal", "shift_eV": {"r²SCAN": 1.36, "HSE06": 1.44, "PBEsol": 1.26}, "agreement_between_methods": "The three methods agree on the sign. They span 0.18 eV, or 13% of their mean size.", "parts_in_r²SCAN_eV": {"initial_state": 1.61, "screening": -0.25}, "alignment_and_images_included_in_r²SCAN_eV": 0.75, "reference_sites_in_r²SCAN": [{"neighbours": "4 O at 1.97 to 1.98 Å", "Bader_charge_e": 1.27}]}], "structure_in_r²SCAN": {"shape": "One Se lies 0.44 Å from a 4-fold site of O, with 1 O at 1.94 Å and 4 Zn at 2.39 to 2.61 Å. Of the host's other atoms, these have drawn together: Zn–O from 3.23 to 2.18 Å. Of the host's other atoms, these have drawn apart: O–Zn from 1.98 to 3.26 Å.", "largest_force_eV_per_Å": 0.03, "triplet_above_the_closed_shell_at_this_structure_and_k_point_eV": 1.52, "nearest_and_most_shifted_atoms": {"columns": "atom, x, y and z (Å from the defect's middle), Bader charge (e), and initial-state shift (eV; O 1s, Se 3d and Zn 2p) from its own site in the perfect crystal, or for one of the defect's own atoms from its reference", "rows": ["Se1 0.000 0.000 0.000 -0.12 +2.57", "O2 -1.021 0.608 -1.539 -1.08 +2.37", "Zn3 -1.759 1.025 1.243 +1.18 +1.42", "Zn4 2.060 1.016 0.979 +1.19 +1.53", "Zn5 0.171 -2.300 0.976 +1.19 +1.56", "Zn6 0.489 -0.269 -2.554 +1.25 +1.61", "O7 -3.111 -0.127 0.434 -1.26 +0.67", "O8 -1.441 2.782 0.457 -1.26 +0.66", "O9 0.253 -2.158 -2.444 -1.26 +0.75", "O10 2.004 0.880 -2.432 -1.26 +0.75", "Zn11 -2.982 -0.187 -1.512 +1.28 +1.11", "Zn12 -1.328 2.705 -1.491 +1.28 +1.11", "O13 -1.467 -3.043 0.300 -1.26 +0.70", "O14 1.881 2.809 0.320 -1.26 +0.66", "O15 3.476 -0.116 0.319 -1.26 +0.78", "O16 1.854 -2.963 0.312 -1.26 +0.80", "O17 0.312 -0.160 -4.725 -1.28 +1.29", "Zn18 -1.355 0.807 -4.780 +1.23 +1.68"]}, "references": {"Se_O(0)": "One Se lies on a 4-fold site of O, with 4 Zn at 2.33 to 2.34 Å."}, "primitive_cell_Å": ["3.2354 0.0000 0.0000", "-1.6177 2.8020 0.0000", "0.0000 0.0000 5.2115"], "supercell_matrix": [[2, 4, -1], [1, -3, -1], [-4, -3, -1]], "nearest_image_Å": 12.4}, "run_times": ["r²SCAN relaxation in VASP, with core levels and a triplet's single point, 2 runs (140 atoms): 716 to 2,019 s each on 16 vCPUs (AMD EPYC, Intel Xeon).", "r²SCAN relaxation of the perfect cell in VASP, with core levels (140 atoms): 606 s on 16 vCPUs (AMD EPYC).", "r²SCAN single point in VASP, and its Bader charges in critic2, 3 runs (140 atoms): 486 to 525 s each on 16 vCPUs (AMD EPYC).", "r²SCAN single points without a core hole and with each, in VASP, from a semilocal warm-up, 4 runs (140 atoms): 648 to 1,308 s each on 16 vCPUs (AMD EPYC).", "HSE06 single point without a core hole, in VASP, from a semilocal warm-up, 3 runs (140 atoms): 999 to 2,319 s each on 16 vCPUs (Intel Xeon).", "HSE06 single point with a core hole, in VASP, from a semilocal warm-up, 6 runs (140 atoms): 1,057 to 2,248 s each on 16 vCPUs (AMD EPYC, Intel Xeon).", "PBEsol single points without a core hole and with each, in VASP, from a semilocal warm-up, 4 runs (140 atoms): 414 to 1,107 s each on 16 vCPUs (AMD EPYC).", "PBEsol single point without a core hole, in VASP, from a semilocal warm-up (140 atoms): 241 s on 16 vCPUs (AMD EPYC)."]}